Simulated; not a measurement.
{"material": "amorphous Ta₀.₇In₀.₃O₂.₂ on 4H-SiC", "family": "amorphous insulators on GaN and silicon carbide", "design": {"channel": "4H-SiC", "host": "Ta", "guest": "In", "share": 0.3, "nitrogen": 0}, "what": "one cell of amorphous Ta₀.₇In₀.₃O₂.₂", "formula": "In9Ta21O66", "method": "Quenched from the melt with the learned potential PET-MAD, which also gave the vibrations, and relaxed with its cell in r²SCAN (our DFT code). The gap with vibrations is from one snapshot, so its difference from the gap at rest is noisy. A gap is at Γ. It passes over one filled level for every 20 anions, and up to as many empty ones that are spread over fewer than ten atoms. The optical permittivity is from r²SCAN in VASP.", "check_against_measurements": {"summary": "Barriers for holes were compared with 18 photoemission values from three groups, mostly of simple oxides on GaN. A change of insulator within one group's values was 0.63 eV off, against 1.03 eV for predicting no change, but among the metal oxides alone it was hardly better than predicting no change. Barriers for electrons failed the same check (1.6 eV off, no better than no change), and oxynitrides, the interface's own dipole and the other properties are unchecked.", "properties": {"barrier for holes": {"bar": "missed, with an error in a change of 0.63 eV, where 0.5 was allowed and predicting no change gives 1.03", "least_change_taken_as_resolved": "0.65 eV"}}, "failed": {"barrier for electrons": "an error in a change of 1.63 eV, against a bar of 0.50 and 1.60 for predicting no change"}}, "known_limit": "Against 12 measured cases on GaN and SiC, ten of this method's conduction edges were within about 0.8 eV, as often high as low. MgO's was about 3 eV too low, and that of an oxide of Al and Ti 1.5 eV too high. So a change in the barrier for electrons between insulators was no better than predicting none.", "caveats": ["By our own rule, a cell is partly crystallised if its cations' strongest Bragg peak is over half a perfect crystal's. Glassy ones have 0.15 to 0.4 of it, and some lie between.", "The hybrid's gaps of these glasses can miss those of real films by about 2 eV either way. Silica's is 9.9 eV against a measured 8.9 (Afanas'ev and Stesmans, 2000), and MgO's barriers on GaN are 2.3 eV for holes and 0.1 for electrons, against a measured 1.2 and 2.8 (Supardan and colleagues, 2019)."], "quench_ps": 14.4, "partly_crystallised": false, "density_g_cm3": 6.687, "optical_permittivity_zz": 3.753, "gap_ev": {"r2scan": 3.685, "hse06": 4.731, "dielectric_dependent_pbe0": 5.643, "dielectric_dependent_pbe0_with_vibrations": 5.456}, "cations": {"In": {"anions_around": 5.222, "median_bond_angstrom": 2.129}, "Ta": {"anions_around": 5.476, "median_bond_angstrom": 1.958}}, "largest_force_left_ev_angstrom": 0.049, "structure_from_learned_potential": {"lattice_angstrom": [[11.36, 0.0, 0.0], [0.0, 11.36, 0.0], [0.0, 0.0, 11.36]], "sites_fractional": [["O", 0.2294, 0.0913, 0.3847], ["Ta", 0.178, 0.0626, 0.2237], ["O", 0.8234, 0.846, 0.8761], ["O", 0.3832, 0.9416, 0.8047], ["Ta", 0.3851, 0.4309, 0.4414], ["Ta", 0.1114, 0.0014, 0.9307], ["O", 0.2352, 0.4027, 0.5012], ["O", 0.3542, 0.0849, 0.2053], ["O", 0.935, 0.3704, 0.1517], ["O", 0.7183, 0.9384, 0.4784], ["Ta", 0.7944, 0.0213, 0.0477], ["O", 0.0025, 0.6692, 0.1424], ["Ta", 0.9089, 0.2473, 0.2489], ["O", 0.5127, 0.3802, 0.5321], ["O", 0.9638, 0.0368, 0.9822], ["In", 0.2325, 0.2907, 0.9965], ["Ta", 0.8304, 0.53, 0.6392], ["O", 0.4262, 0.7359, 0.6884], ["Ta", 0.3842, 0.7601, 0.5083], ["O", 0.8946, 0.4382, 0.7578], ["O", 0.4216, 0.8202, 0.1418], ["In", 0.0566, 0.4791, 0.8247], ["O", 0.0513, 0.9083, 0.7932], ["O", 0.2752, 0.7363, 0.3698], ["O", 0.0273, 0.676, 0.8446], ["O", 0.6635, 0.7857, 0.7223], ["O", 0.6893, 0.1789, 0.5725], ["O", 0.6007, 0.4149, 0.3247], ["O", 0.4865, 0.7469, 0.3651], ["O", 0.0505, 0.3409, 0.6176], ["In", 0.1402, 0.6832, 0.994], ["O", 0.8099, 0.1499, 0.1517], ["O", 0.4082, 0.325, 0.9578], ["O", 0.9058, 0.8168, 0.6026], ["O", 0.6248, 0.4064, 0.0519], ["O", 0.415, 0.0908, 0.5443], ["O", 0.1919, 0.8624, 0.9863], ["O", 0.9141, 0.1563, 0.7327], ["O", 0.0261, 0.1283, 0.2462], ["Ta", 0.54, 0.4012, 0.8988], ["In", 0.0931, 0.4686, 0.1721], ["In", 0.3769, 0.835, 0.964], ["O", 0.1811, 0.0968, 0.8139], ["O", 0.1896, 0.5426, 0.7137], ["O", 0.8737, 0.8801, 0.1236], ["Ta", 0.8079, 0.7932, 0.4641], ["O", 0.7499, 0.6558, 0.5239], ["Ta", 0.586, 0.041, 0.5168], ["Ta", 0.0735, 0.4322, 0.474], ["O", 0.5686, 0.1775, 0.402], ["O", 0.3111, 0.6734, 0.8874], ["O", 0.2386, 0.6594, 0.1546], ["O", 0.6157, 0.5644, 0.8767], ["O", 0.6006, 0.0252, 0.6953], ["O", 0.1446, 0.9073, 0.232], ["Ta", 0.0659, 0.2061, 0.7121], ["In", 0.2774, 0.0159, 0.6539], ["O", 0.5509, 0.8103, 0.902], ["O", 0.7315, 0.0831, 0.9132], ["O", 0.129, 0.5, 0.992], ["In", 0.1069, 0.7336, 0.2951], ["O", 0.3782, 0.5263, 0.3091], ["O", 0.8155, 0.6477, 0.7648], ["O", 0.7368, 0.4125, 0.5753], ["O", 0.4332, 0.4701, 0.7781], ["O", 0.5065, 0.8798, 0.5595], ["In", 0.733, 0.1623, 0.7541], ["O", 0.6539, 0.961, 0.1068], ["O", 0.7819, 0.5638, 0.2201], ["O", 0.7505, 0.6973, 0.0375], ["O", 0.7266, 0.7847, 0.2966], ["O", 0.7881, 0.2829, 0.3608], ["O", 0.9327, 0.7619, 0.3525], ["Ta", 0.3391, 0.5951, 0.7398], ["O", 0.3663, 0.5916, 0.5477], ["Ta", 0.9354, 0.7962, 0.7699], ["O", 0.5274, 0.6142, 0.1625], ["Ta", 0.5288, 0.8764, 0.7323], ["O", 0.1376, 0.1142, 0.5995], ["O", 0.122, 0.3054, 0.8467], ["O", 0.3781, 0.2911, 0.3526], ["O", 0.627, 0.3006, 0.8131], ["Ta", 0.6379, 0.4977, 0.1886], ["Ta", 0.6918, 0.7093, 0.8785], ["Ta", 0.3814, 0.6804, 0.2384], ["Ta", 0.3907, 0.1253, 0.3607], ["O", 0.5012, 0.9865, 0.3639], ["In", 0.5747, 0.8769, 0.2414], ["O", 0.0976, 0.5451, 0.3429], ["O", 0.1932, 0.3194, 0.166], ["O", 0.1882, 0.1005, 0.0496], ["O", 0.0126, 0.3218, 0.3774], ["Ta", 0.6579, 0.3127, 0.4618], ["O", 0.2663, 0.8571, 0.5632], ["Ta", 0.8441, 0.73, 0.1767], ["O", 0.9655, 0.5456, 0.5473]]}, "structure_after_r2scan": {"lattice_angstrom": [[11.489, 0.023, 0.082], [0.023, 11.512, -0.065], [0.082, -0.065, 11.057]], "sites_fractional": [["O", 0.2407, 0.0909, 0.3886], ["Ta", 0.177, 0.0588, 0.2317], ["O", 0.8207, 0.85, 0.8842], ["O", 0.3843, 0.9451, 0.8058], ["Ta", 0.3905, 0.429, 0.4304], ["Ta", 0.1117, 0.9992, 0.9294], ["O", 0.2385, 0.4051, 0.4848], ["O", 0.3536, 0.0815, 0.1976], ["O", 0.9343, 0.3583, 0.1452], ["O", 0.7171, 0.9377, 0.48], ["Ta", 0.7975, 0.0116, 0.0446], ["O", 0.0025, 0.6662, 0.1414], ["Ta", 0.9067, 0.2433, 0.2504], ["O", 0.5048, 0.3708, 0.5369], ["O", 0.9663, 0.0349, 0.9846], ["In", 0.2382, 0.2795, 0.0002], ["Ta", 0.8283, 0.5304, 0.6425], ["O", 0.4282, 0.7367, 0.6896], ["Ta", 0.3842, 0.7611, 0.512], ["O", 0.8915, 0.4418, 0.7637], ["O", 0.4179, 0.8199, 0.1418], ["In", 0.0599, 0.473, 0.8153], ["O", 0.0467, 0.9086, 0.7923], ["O", 0.2729, 0.7272, 0.3748], ["O", 0.0252, 0.6773, 0.8392], ["O", 0.6642, 0.7911, 0.7219], ["O", 0.6898, 0.1803, 0.571], ["O", 0.5903, 0.4295, 0.338], ["O", 0.4817, 0.7502, 0.3656], ["O", 0.0633, 0.3509, 0.6281], ["In", 0.1396, 0.683, 0.9876], ["O", 0.8162, 0.1354, 0.158], ["O", 0.4113, 0.3185, 0.9592], ["O", 0.9041, 0.8179, 0.6036], ["O", 0.6187, 0.4126, 0.0585], ["O", 0.419, 0.0935, 0.5423], ["O", 0.1877, 0.8619, 0.9856], ["O", 0.9149, 0.1654, 0.7287], ["O", 0.0304, 0.1297, 0.2585], ["Ta", 0.5383, 0.4012, 0.9017], ["In", 0.0833, 0.4658, 0.1646], ["In", 0.3715, 0.8361, 0.9621], ["O", 0.1815, 0.0953, 0.811], ["O", 0.194, 0.5445, 0.7099], ["O", 0.8766, 0.8738, 0.1254], ["Ta", 0.8048, 0.7913, 0.4668], ["O", 0.7506, 0.6541, 0.526], ["Ta", 0.588, 0.0429, 0.5138], ["Ta", 0.0753, 0.4345, 0.4732], ["O", 0.5725, 0.1774, 0.3969], ["O", 0.311, 0.6745, 0.887], ["O", 0.2373, 0.6664, 0.1508], ["O", 0.6106, 0.5668, 0.8757], ["O", 0.6013, 0.0271, 0.6964], ["O", 0.1433, 0.9058, 0.242], ["Ta", 0.0673, 0.2081, 0.7128], ["In", 0.2794, 0.0217, 0.648], ["O", 0.5471, 0.8101, 0.9047], ["O", 0.7379, 0.0843, 0.913], ["O", 0.126, 0.5039, 0.9858], ["In", 0.1063, 0.7309, 0.2962], ["O", 0.3779, 0.5231, 0.2933], ["O", 0.8125, 0.6511, 0.7681], ["O", 0.7338, 0.414, 0.5781], ["O", 0.4304, 0.4682, 0.7814], ["O", 0.5039, 0.8838, 0.5581], ["In", 0.7347, 0.1658, 0.754], ["O", 0.6575, 0.9525, 0.1027], ["O", 0.7845, 0.5602, 0.2221], ["O", 0.7489, 0.6946, 0.0392], ["O", 0.7254, 0.7799, 0.2991], ["O", 0.7784, 0.2927, 0.3515], ["O", 0.9311, 0.7582, 0.354], ["Ta", 0.3427, 0.5928, 0.7364], ["O", 0.3741, 0.5892, 0.546], ["Ta", 0.9322, 0.797, 0.7735], ["O", 0.5365, 0.6274, 0.1687], ["Ta", 0.5298, 0.8802, 0.7327], ["O", 0.1371, 0.1174, 0.5951], ["O", 0.1231, 0.3008, 0.8533], ["O", 0.3867, 0.2893, 0.3409], ["O", 0.6298, 0.3045, 0.8141], ["Ta", 0.6376, 0.5056, 0.196], ["Ta", 0.6856, 0.7095, 0.8804], ["Ta", 0.3774, 0.6797, 0.2369], ["Ta", 0.3997, 0.1253, 0.3518], ["O", 0.5089, 0.9885, 0.3557], ["In", 0.5749, 0.866, 0.2357], ["O", 0.0935, 0.5446, 0.3403], ["O", 0.1922, 0.3261, 0.1685], ["O", 0.1862, 0.0983, 0.0533], ["O", 0.0036, 0.3254, 0.3836], ["Ta", 0.6527, 0.3151, 0.4657], ["O", 0.2674, 0.8608, 0.5644], ["Ta", 0.8459, 0.7264, 0.1778], ["O", 0.9657, 0.544, 0.5521]]}, "run_times": ["r²SCAN and HSE06 on the channel's crystal in our DFT code (8 atoms): 8 s on 16 vCPUs (Intel Xeon).", "melt, quench and vibrations of the glass with PET-MAD, 6 runs (96 atoms): 2,368 to 2,606 s each on 4 vCPUs (AMD EPYC).", "r²SCAN relaxation of the glass in our DFT code, 6 runs (96 atoms): 243 to 528 s each on 16 vCPUs (AMD EPYC).", "levels of the glass in our DFT code, once with HSE06 and twice with dielectric-dependent PBE0, 6 runs (96 atoms): 219 to 619 s each on 16 vCPUs (AMD EPYC, Intel Xeon).", "melt and quench of the insulator on the channel with PET-MAD, 10 runs (276 atoms): 1,402 to 4,971 s each on 16 vCPUs (AMD EPYC, Intel Xeon).", "r²SCAN relaxation of the stack in our DFT code, 10 runs (372 atoms): 168 to 1,017 s each on 16 vCPUs (AMD EPYC, Intel Xeon)."]}